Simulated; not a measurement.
{"material": "amorphous SiO₂/largely crystalline HfO₂ with an oxide layer of 50% Ge and 50% V, at 3.6×10¹⁴ cations/cm²", "family": "thinner and thicker dipole layers between amorphous silica and largely crystalline hafnia", "design": {"dopant": "V", "codopant": "Ge", "share": 50, "cations": 4}, "added_cations_1e14_per_cm2": {"Ge": 1.81, "V": 1.81}, "method": "Learned potentials made this structure. NEP89 quenched the two films, and PET-MAD relaxed them, and then, with every mass set to 25 u, melted the middle of the stack at 5000 K, held it at 3200 K for 4.5 ps, cooled it to 1400 K in 9 ps and then to 100 K, and relaxed it. r²SCAN at 500 eV (PAW, Γ point, dipole correction) then relaxed it for up to 12 steps, towards 0.12 eV/Å. Atoms tagged 0 stayed where the potentials put them, and those tagged 2 moved as one body. The undoped stacks' and crystalline oxides' values were calculated beforehand in the DFT code, with the same PAW files. A threshold shift is the vacuum step of a blank, which is the same stack with a layer of HfO₂, less this stack's. The blank's layer has as many cations as this one. What HSE06 adds to the blank is taken from a blank with eight. No cell was tested for whether bonds still join the silica to the hafnia.", "check_against_measurements": "At this dose the method failed its check. With La, Al and Y, mean shifts from the blank were 0.165 V off, where predicting no shift gives 0.166, though the three came out in the measured order. From the stack with no layer, which wasn't the check's zero, they were 0.05 V off. The measured values were interpolated or scaled from other doses, and the other elements and quantities are unchecked at this one. No measured shift was compared for Ge. No measured shift was compared for V.", "limits": "There is no silicon channel, gate metal or fixed charge, and the layer was put at the interface by hand. The potentials have no explicit long-range electrostatics. PET-MAD's energies favour large dipoles more than r²SCAN's do, so it probably exaggerates differences between layers. The slab's free faces can set its gap. The melt's height is fixed by an assumed volume for each oxide, which the added thickness mostly repeats.", "note": "This is one small glass. Its step scatters from glass to glass by 0.6 to 1.2 V, depending on the layer, so only the mean of many is a prediction. A state's shares are as the DFT code divides it among the atoms, and another division would give other shares.", "zero_of_the_shifts": "The blank only adds HfO₂ to HfO₂, which should shift nothing, yet its vacuum step lies 0.21 ± 0.05 V from that of the stack with no layer, for an unknown cause. So the zero of these shifts is unsure by about that much, and those from the blank were mostly more negative than the measured ones. This layer's mean shift is negative from the blank and positive from the stack with no layer, so the calculation doesn't show which way it moves a threshold.", "threshold_shift_of_all_cells_V": {"mean": -0.14, "standard_error": 0.072, "cells": 121, "mean_from_the_stack_with_no_layer": 0.063}, "r2SCAN": {"vacuum_step_hafnia_less_silica_eV": -1.199, "slab_gap_eV": 2.554, "highest_filled_state_shares": {"Si": 0.0, "O": 0.94, "Hf": 0.05, "Ge": 0.0, "V": 0.0}, "lowest_empty_state_shares": {"Si": 0.0, "O": 0.27, "Hf": 0.04, "Ge": 0.0, "V": 0.69}, "threshold_shift_V": -0.157, "largest_force_left_eV_per_angstrom": 0.059, "dopants": {"Ge": {"effective_coordination_number": 4.39, "oxygen_bond_angstrom": 1.796, "share_of_its_oxygens_on_Si": 0.56, "share_of_its_oxygens_on_Hf": 0.44}, "V": {"effective_coordination_number": 3.86, "oxygen_bond_angstrom": 1.729, "share_of_its_oxygens_on_Si": 0.12, "share_of_its_oxygens_on_Hf": 0.75}}, "Si_O_Si_bridges": 43, "oxygens_on_one_Si": 10, "O_O_bonds": 0}, "structure_from_the_learned_potentials": {"cell_angstrom": [10.5, 10.5, 28.0], "elements": "Si Si O O O O Si Si O Si Si Si O O Si O O O O O Si Si Si O Si Si O O Si Si O Si O O O O O Si Si O O O O O O O O O O O Si O Si O O O Si O O O Si O O O O O O O O Si Si O O O O O O O O Hf Hf O Hf Hf O O Hf O O Hf Hf O O O Hf O O O O O O O Hf O O Hf Hf Hf Hf O O Hf Hf O O O Hf Hf O O O O O O Hf O O Hf Hf O O O O Hf O O Hf O O O Hf O Hf O O O O Ge O V O O Ge O O V O", "tags": "0101000101110111110101010110000011101111000110111011010110100001100110101222221122222221122112121212111111122221122122211121221212122111112211111111111111111", "positions_angstrom": [[0.085, 1.847, 6.156], [0.985, 8.037, 9.108], [5.733, 1.923, 8.818], [0.097, 2.761, 12.222], [9.48, 2.924, 5.524], [9.494, 8.159, 6.096], [8.336, 3.964, 6.151], [1.369, 8.09, 11.973], [6.788, 7.422, 5.866], [4.937, 4.233, 10.728], [6.693, 1.942, 10.089], [1.831, 0.321, 12.15], [6.843, 3.628, 5.577], [0.453, 6.454, 14.504], [5.792, 7.05, 10.464], [4.025, 4.727, 11.974], [5.242, 7.214, 11.965], [8.505, 10.281, 12.564], [8.656, 5.58, 6.047], [6.266, 8.374, 14.098], [0.212, 9.227, 6.447], [0.026, 4.071, 11.262], [4.4, 2.756, 8.423], [9.964, 3.975, 14.571], [8.275, 7.118, 6.528], [8.672, 7.709, 9.604], [1.558, 8.634, 10.474], [4.267, 8.167, 5.084], [3.259, 9.254, 5.835], [3.869, 7.798, 8.203], [1.657, 8.867, 5.723], [5.261, 3.991, 5.838], [9.864, 5.236, 12.237], [7.416, 7.253, 10.53], [0.373, 0.251, 11.417], [4.216, 2.88, 5.213], [5.496, 5.542, 9.98], [4.695, 0.567, 11.816], [4.94, 8.206, 13.207], [3.873, 3.417, 9.785], [1.594, 2.156, 5.607], [10.28, 0.24, 5.96], [2.362, 7.375, 8.631], [4.912, 7.998, 9.454], [5.965, 2.267, 18.386], [8.092, 7.309, 8.148], [8.235, 1.812, 9.548], [4.829, 1.772, 12.943], [6.267, 3.288, 10.956], [3.715, 9.208, 7.405], [9.808, 5.461, 13.889], [8.983, 9.235, 10.151], [5.203, 6.975, 5.763], [8.361, 6.066, 14.279], [8.313, 3.641, 7.732], [3.15, 0.735, 11.252], [9.637, 9.677, 11.585], [0.012, 2.103, 7.757], [10.208, 7.077, 9.49], [4.516, 6.73, 7.203], [3.172, 1.799, 5.884], [5.078, 5.465, 5.138], [3.427, 1.845, 7.495], [1.549, 4.572, 10.942], [9.908, 3.712, 9.811], [3.462, 0.288, 5.327], [4.916, 3.97, 7.45], [3.092, 5.969, 19.318], [6.052, 0.69, 10.935], [9.313, 2.744, 8.625], [2.449, 5.057, 12.193], [0.502, 9.185, 8.065], [6.81, 0.7, 14.64], [4.372, 4.261, 21.103], [1.895, 2.506, 22.861], [4.704, 6.011, 22.914], [9.954, 2.504, 22.915], [1.896, 6.008, 22.861], [6.015, 9.685, 18.64], [2.056, 7.451, 15.127], [3.261, 9.508, 21.388], [7.144, 9.51, 22.859], [5.849, 7.757, 22.489], [0.598, 4.253, 22.49], [4.372, 0.759, 21.104], [1.844, 7.759, 20.902], [0.597, 7.755, 22.489], [0.38, 8.214, 17.574], [8.693, 9.126, 15.208], [0.6, 0.754, 22.49], [8.512, 9.507, 21.387], [0.535, 0.394, 17.194], [7.885, 5.997, 19.232], [9.624, 0.756, 21.103], [1.998, 0.578, 15.531], [7.094, 7.754, 20.902], [5.456, 4.616, 17.927], [1.895, 9.506, 22.861], [2.521, 9.529, 19.16], [7.146, 6.01, 22.862], [4.963, 2.626, 15.597], [3.082, 1.155, 17.176], [7.366, 4.128, 18.648], [1.177, 2.477, 15.555], [8.34, 2.482, 19.367], [1.82, 7.552, 18.743], [1.707, 4.4, 18.802], [3.261, 6.01, 21.388], [5.847, 0.757, 22.49], [4.703, 9.507, 22.914], [7.142, 2.506, 22.859], [4.268, 2.858, 17.533], [9.434, 9.396, 17.2], [9.955, 6.005, 22.912], [1.844, 4.258, 20.904], [2.883, 7.05, 16.918], [8.511, 2.504, 21.389], [8.512, 6.005, 21.387], [4.701, 2.511, 22.916], [8.464, 0.806, 17.202], [3.075, 2.551, 19.263], [10.266, 8.292, 12.256], [9.622, 4.253, 21.104], [3.084, 4.467, 17.223], [3.262, 2.51, 21.387], [7.094, 0.757, 20.903], [0.574, 5.925, 18.779], [5.846, 4.259, 22.491], [9.78, 2.364, 16.655], [7.092, 4.259, 20.905], [7.952, 7.835, 17.141], [1.844, 0.76, 20.903], [9.623, 7.756, 21.1], [6.962, 7.937, 18.868], [0.595, 2.733, 18.26], [5.157, 7.153, 18.403], [7.184, 0.76, 18.789], [4.008, 0.203, 14.994], [4.373, 7.759, 21.101], [9.954, 9.505, 22.914], [1.822, 0.902, 18.737], [8.471, 3.786, 17.049], [7.348, 7.344, 15.292], [8.552, 9.458, 19.162], [5.551, 6.376, 16.008], [3.752, 7.651, 14.141], [9.622, 1.257, 14.808], [0.813, 2.962, 13.852], [2.091, 9.314, 12.76], [4.517, 6.06, 17.326], [2.031, 4.269, 13.546], [1.414, 9.235, 15.306], [8.442, 0.114, 14.281], [2.083, 6.681, 12.307], [4.744, 9.649, 12.52], [5.193, 1.311, 14.577], [1.791, 1.272, 13.498]]}, "structure_after_r2SCAN": {"cell_angstrom": [10.5, 10.5, 28.0], "elements": "Si Si O O O O Si Si O Si Si Si O O Si O O O O O Si Si Si O Si Si O O Si Si O Si O O O O O Si Si O O O O O O O O O O O Si O Si O O O Si O O O Si O O O O O O O O Si Si O O O O O O O O Hf Hf O Hf Hf O O Hf O O Hf Hf O O O Hf O O O O O O O Hf O O Hf Hf Hf Hf O O Hf Hf O O O Hf Hf O O O O O O Hf O O Hf Hf O O O O Hf O O Hf O O O Hf O Hf O O O O Ge O V O O Ge O O V O", "tags": "0101000101110111110101010110000011101111000110111011010110100001100110101222221122222221122112121212111111122221122122211121221212122111112211111111111111111", "positions_angstrom": [[0.085, 1.847, 6.156], [0.984, 8.029, 9.115], [5.733, 1.923, 8.818], [0.141, 2.691, 12.318], [9.48, 2.924, 5.524], [9.494, 8.159, 6.096], [8.336, 3.964, 6.151], [1.499, 8.012, 12.0], [6.788, 7.422, 5.866], [4.998, 4.207, 10.739], [6.719, 1.906, 10.069], [1.979, 0.254, 12.238], [6.843, 3.628, 5.577], [0.711, 6.447, 14.556], [5.783, 7.061, 10.507], [4.121, 4.65, 12.017], [5.24, 7.226, 12.016], [8.686, 10.235, 12.691], [8.656, 5.58, 6.047], [6.362, 8.214, 14.215], [0.212, 9.227, 6.447], [0.106, 3.976, 11.319], [4.4, 2.756, 8.423], [10.151, 3.991, 14.641], [8.275, 7.118, 6.528], [8.683, 7.712, 9.617], [1.56, 8.592, 10.491], [4.267, 8.167, 5.084], [3.259, 9.254, 5.835], [3.869, 7.798, 8.203], [1.657, 8.867, 5.723], [5.261, 3.991, 5.838], [10.04, 5.208, 12.288], [7.404, 7.301, 10.531], [0.513, 0.199, 11.519], [4.216, 2.88, 5.213], [5.543, 5.541, 10.027], [4.851, 0.522, 11.913], [5.008, 8.153, 13.333], [3.911, 3.429, 9.788], [1.594, 2.156, 5.607], [10.28, 0.24, 5.96], [2.362, 7.375, 8.631], [4.889, 7.978, 9.477], [6.382, 2.085, 18.528], [8.092, 7.309, 8.148], [8.246, 1.776, 9.498], [5.083, 1.733, 13.03], [6.319, 3.25, 10.94], [3.715, 9.208, 7.405], [10.045, 5.456, 13.935], [9.074, 9.198, 10.251], [5.203, 6.975, 5.763], [8.613, 6.106, 14.333], [8.313, 3.641, 7.732], [3.308, 0.704, 11.368], [9.784, 9.612, 11.673], [0.012, 2.103, 7.757], [10.206, 7.058, 9.471], [4.516, 6.73, 7.203], [3.172, 1.799, 5.884], [5.078, 5.465, 5.138], [3.427, 1.845, 7.495], [1.641, 4.416, 10.981], [9.925, 3.649, 9.872], [3.462, 0.288, 5.327], [4.916, 3.97, 7.45], [3.53, 5.862, 19.459], [6.136, 0.64, 10.932], [9.313, 2.744, 8.625], [2.54, 4.962, 12.218], [0.502, 9.185, 8.065], [7.066, 0.626, 14.779], [4.839, 4.116, 21.257], [2.362, 2.361, 23.014], [5.171, 5.866, 23.068], [10.421, 2.359, 23.069], [2.362, 5.864, 23.015], [6.493, 9.502, 18.844], [2.166, 7.47, 15.436], [3.728, 9.363, 21.542], [7.611, 9.365, 23.013], [6.316, 7.612, 22.643], [1.065, 4.108, 22.644], [4.839, 0.614, 21.258], [2.311, 7.614, 21.056], [1.064, 7.61, 22.643], [0.923, 7.998, 17.396], [8.944, 9.092, 15.317], [1.067, 0.609, 22.644], [8.979, 9.362, 21.541], [0.906, 0.268, 17.368], [8.353, 5.838, 19.39], [10.091, 0.611, 21.256], [2.276, 0.579, 15.624], [7.561, 7.61, 21.056], [5.885, 4.466, 18.069], [2.362, 9.361, 23.014], [2.886, 9.391, 19.269], [7.613, 5.865, 23.016], [5.289, 2.559, 15.71], [3.419, 1.1, 17.28], [7.77, 3.983, 18.818], [1.388, 2.446, 15.671], [8.787, 2.321, 19.503], [2.258, 7.41, 18.857], [2.129, 4.268, 18.97], [3.728, 5.866, 21.542], [6.314, 0.612, 22.644], [5.17, 9.362, 23.068], [7.609, 2.361, 23.013], [4.696, 2.738, 17.676], [9.863, 9.219, 17.267], [10.422, 5.86, 23.066], [2.311, 4.113, 21.058], [3.333, 6.963, 17.084], [8.978, 2.359, 21.542], [8.979, 5.86, 21.541], [5.168, 2.366, 23.07], [8.854, 0.607, 17.328], [3.522, 2.418, 19.418], [10.406, 8.231, 12.349], [10.089, 4.108, 21.258], [3.493, 4.347, 17.401], [3.728, 2.365, 21.541], [7.561, 0.612, 21.057], [1.007, 5.818, 18.942], [6.314, 4.114, 22.645], [10.13, 2.211, 16.898], [7.559, 4.114, 21.058], [8.376, 7.675, 17.225], [2.311, 0.615, 21.057], [10.09, 7.611, 21.254], [7.46, 7.757, 19.001], [1.014, 2.604, 18.454], [5.644, 6.987, 18.556], [7.616, 0.602, 18.94], [4.257, 0.178, 15.08], [4.84, 7.614, 21.255], [10.421, 9.36, 23.068], [2.243, 0.787, 18.869], [8.866, 3.666, 17.227], [7.608, 7.338, 15.369], [9.078, 9.267, 19.262], [5.892, 6.246, 16.137], [3.797, 7.631, 14.277], [9.87, 1.254, 14.936], [0.91, 2.893, 13.942], [2.274, 9.227, 12.748], [4.914, 5.942, 17.477], [2.142, 4.172, 13.574], [1.604, 9.302, 15.28], [8.71, 0.095, 14.398], [2.212, 6.588, 12.226], [4.933, 9.643, 12.693], [5.464, 1.261, 14.656], [1.936, 1.211, 13.586]]}, "run_times": ["melt and quench of 2 cells with the learned potential PET-MAD, 64 runs (157 atoms): 1,964 to 4,456 s each on 4 vCPUs (AMD EPYC, Intel Xeon).", "r²SCAN relaxation, 128 runs (157 atoms): 90 to 927 s each on 16 vCPUs (AMD EPYC, Intel Xeon).", "HSE06 single point, 4 runs (157 atoms): 409 to 701 s each on 16 vCPUs (AMD EPYC)."]}